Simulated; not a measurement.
{"formula": "BaSr3Zr4O12", "space_group": "Pm", "property": "electric field gradients and quadrupole couplings", "method": {"name": "r²SCAN", "program": "dft", "known_error": "In our tests on 74 crystals, 83 quadrupole couplings of various elements lay typically 10% from the measured ones, and within 25% four times in five, though small ones can be far off."}, "notes": ["The gradients are for atoms at rest. Vzz is the tensor's principal value of largest size. A coupling is the size of eQVzz/h, for the isotope's tabulated quadrupole moment Q (Stone, IAEA, INDC(NDS)-0833, 2021). A site's number counts its element's sites in the structure's order.", "The remaining notes are on the crystal's structure and ground state.", "The gap in r²SCAN is typically 20 to 30% too narrow, by our tests."], "caution": "Some of these results are doubtful; see the notes after them.", "values": {"sites": {"Ba": {"Vzz_1e21_V_per_m2": -4.91, "asymmetry": 0.45, "isotope": "137Ba", "quadrupole_coupling_size_MHz": 28.0, "highest_NQR_line_MHz": 14.5}, "Sr1": {"Vzz_1e21_V_per_m2": -5.36, "asymmetry": 0.49, "isotope": "87Sr", "quadrupole_coupling_size_MHz": 39.5, "highest_NQR_line_MHz": 6.46}, "Sr2": {"Vzz_1e21_V_per_m2": -5.05, "asymmetry": 0.33, "isotope": "87Sr", "quadrupole_coupling_size_MHz": 37.3, "highest_NQR_line_MHz": 6.16}, "Sr3": {"Vzz_1e21_V_per_m2": -3.15, "asymmetry": 0.46, "isotope": "87Sr", "quadrupole_coupling_size_MHz": 23.2, "highest_NQR_line_MHz": 3.8}, "Zr1": {"Vzz_1e21_V_per_m2": -1.34, "asymmetry": 0.35, "isotope": "91Zr", "quadrupole_coupling_size_MHz": 5.69, "highest_NQR_line_MHz": 1.67}, "Zr2": {"Vzz_1e21_V_per_m2": 1.31, "asymmetry": 0.94, "isotope": "91Zr", "quadrupole_coupling_size_MHz": 5.57, "highest_NQR_line_MHz": 1.49}, "O1": {"Vzz_1e21_V_per_m2": 1.03, "asymmetry": 0.2, "Vzz_axis": "at 88° to its shortest bond (to Zr)", "isotope": "17O", "quadrupole_coupling_size_MHz": 0.637, "highest_NQR_line_MHz": 0.19}, "O2": {"Vzz_1e21_V_per_m2": 0.78, "asymmetry": 0.97, "Vzz_axis": "at 85° to its shortest bond (to Zr)", "isotope": "17O", "quadrupole_coupling_size_MHz": 0.481, "highest_NQR_line_MHz": 0.128}, "O3": {"Vzz_1e21_V_per_m2": 1.12, "asymmetry": 0.6, "Vzz_axis": "at 88° to its shortest bond (to Zr)", "isotope": "17O", "quadrupole_coupling_size_MHz": 0.696, "highest_NQR_line_MHz": 0.197}, "O4": {"Vzz_1e21_V_per_m2": 0.88, "asymmetry": 0.8, "Vzz_axis": "along c", "isotope": "17O", "quadrupole_coupling_size_MHz": 0.546, "highest_NQR_line_MHz": 0.149}, "O5": {"Vzz_1e21_V_per_m2": 1.26, "asymmetry": 0.42, "Vzz_axis": "at 89° to its shortest bond (to Zr)", "isotope": "17O", "quadrupole_coupling_size_MHz": 0.782, "highest_NQR_line_MHz": 0.227}, "O6": {"Vzz_1e21_V_per_m2": 0.96, "asymmetry": 0.69, "Vzz_axis": "at 78° to its shortest bond (to Zr)", "isotope": "17O", "quadrupole_coupling_size_MHz": 0.592, "highest_NQR_line_MHz": 0.165}, "O7": {"Vzz_1e21_V_per_m2": -0.93, "asymmetry": 0.84, "Vzz_axis": "towards a neighbouring Zr", "isotope": "17O", "quadrupole_coupling_size_MHz": 0.577, "highest_NQR_line_MHz": 0.157}, "O8": {"Vzz_1e21_V_per_m2": -1.09, "asymmetry": 0.76, "Vzz_axis": "towards a neighbouring Zr", "isotope": "17O", "quadrupole_coupling_size_MHz": 0.676, "highest_NQR_line_MHz": 0.186}}}, "structure": {"cell": {"a": 5.845, "b": 8.259, "c": 5.862, "beta": 90.18}, "sites": [["Ba", "1a", 0.0002, 0, 0.0014], ["Sr", "1a", 0.4896, 0, 0.4873], ["Sr", "1b", 0.4981, 0.5, 0.5337], ["Sr", "1b", 0.9905, 0.5, 0.0411], ["Zr", "2c", 0.4952, 0.2531, 0.0117], ["Zr", "2c", 0.9963, 0.2524, 0.5154], ["O", "1a", 0.5437, 0, 0.0366], ["O", "1a", 0.9279, 0, 0.5099], ["O", "1b", 0.064, 0.5, 0.5087], ["O", "1b", 0.4231, 0.5, 0.9853], ["O", "2c", 0.2226, 0.2294, 0.2386], ["O", "2c", 0.2803, 0.2126, 0.7285], ["O", "2c", 0.7212, 0.2909, 0.2878], ["O", "2c", 0.7764, 0.2862, 0.7926]], "relaxed_in": "r²SCAN", "starting_structure": "a calculated one from the Materials Project"}, "ground_state": {"method": "r²SCAN", "program": "dft", "energy_above_hull_meV_per_atom": 9, "magnetic_order": "none"}, "notes_on_the_results": {"notes": ["By Löwdin's projections, O3's p orbital along the axis of Vzz holds 1.67 electrons, and the two across it 1.67 each on average; O5's p orbital along the axis of Vzz holds 1.67 electrons, and the two across it 1.67 each on average; O8's p orbital along the axis of Vzz holds 1.66 electrons, and the two across it 1.67 each on average. These counts move charge from anions to cations, so they compare only between sites with like neighbours, and to about 0.03 electron. In our tests an imbalance of under 0.2 electron followed the gradient poorly.", "Where the asymmetry is near 1, Vzz's sign and axis say little."]}, "run_times": {"this_property": ["r²SCAN single point with electric field gradients (20 atoms, 150 k-points): 17 s on 16 vCPUs (AMD EPYC).", "r²SCAN single point (20 atoms, 150 k-points): 17 s on 16 vCPUs (AMD EPYC).", "Together these used 9.1 vCPU-minutes."]}}